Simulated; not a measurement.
{"subject": "a clean grain boundary", "material": "Cu (fcc)", "boundary": "Σ41 (443)[1-10] symmetric tilt boundary", "method": "Plane-wave PAW DFT in our DFT code, at 0 K, without vibrations or spin–orbit coupling. The cell is a periodic bicrystal of 100 atoms, with two equivalent boundaries about 14 Å apart. r²SCAN relaxed its atoms (to 0.01 eV/Å, from a shaken start in place of the program's test for saddles) and its third vector, with the other two held at r²SCAN's bulk lattice. The boundary's energy is the bicrystal's excess over the perfect crystal, on the same k-points in the plane. The work of separation is the energy to part one boundary into two faces in the same repeat, so it has no plastic work and no larger reconstruction. The faces are as the cut leaves them, and may keep part of the boundary. r²SCAN relaxed the faces on a coarser mesh, and their energy is on the bicrystal's. The values in PBEsol and RPBE are single points on r²SCAN's structures, scaled evenly to each method's own bulk volume. The bicrystal's mesh has 88 k-points, a Gaussian smearing of 0.15 eV is extrapolated to none, and the smooth cutoff's middle is 450 eV in r²SCAN, 450 eV in PBEsol and 450 eV in RPBE. The search for lower electronic states was on for these energies.", "search": "Potentials only proposed the structures. 8,676 trials, many with annealing, varied the grains' slide and the boundary's number of atoms, in repeats of up to 2 coincidence cells. Most ran on the learned potential NEP89, and the learned potential PET-MAD ranked the best. The first two searches, which were independent, did not end on the same energy. r²SCAN relaxed 4 candidates, and this is the lowest that ended soundly, or the simplest within 0.003 J/m² plus 0.7% of it. The cut is the weakest that the potential found among 83 flat and wavy ones.", "lab_check": "This sort missed its lab check, of clean boundaries in metals. The median of three of our higher-energy boundaries stood for a polycrystal. The energies were measured hot, and ours are at 0 K. Works of separation are unchecked.", "our_tests": "These are of samples from all our crystals. Of 62 boundaries searched again, about three times as long and from other seeds, 4 fell by 3 to 5% in energy and no other by over 1%. In 30, grains 1.7 times as thick changed the energy by 1.3% on average (at most 6.5%), and the excess volume by 0.03 Å (10% of its mean). Relaxing 13 again, with no symmetry and the program's own tolerances and test for saddles, left 12 within 0.5%, while one grain of the other transformed. On six, VASP's r²SCAN was within 3% of our DFT code's in the work of separation, and in the energy within 4%, or 0.003 J/m² for a twin of 0.02.", "doubts": ["Some of these results are doubtful; see the notes after them."], "geometry": {"relation": "The upper grain is the lower one turned by 180° about the boundary's normal.", "disorientation_deg": 55.9, "lower_grain's_directions": {"x": "[1-10]", "y": "[33-8]"}, "r²SCAN_lattice_constants_A": [3.576, 3.576, 3.576], "in_series": ["symmetric tilt about [1-10], at 124.1° (the tilt angle, which is 0° on (001))"]}, "boundary_energy_J_m2": {"r²SCAN": 0.629, "PBEsol": 0.651, "RPBE": 0.51}, "work_of_separation_J_m2": {"r²SCAN": 2.77, "PBEsol": 2.91, "RPBE": 1.93}, "agreement": "The methods agree on the sign of the boundary's energy, and span 22% of r²SCAN's value. The methods agree on the sign of the work of separation, and span 35% of r²SCAN's value.", "r²SCAN_form": {"about": "A bond joins atoms within 3.05 Å. An atom is disturbed if its nearest shells, of twelve or more atoms, lie, as a root mean square, over a tenth of the shortest bond from their places in either grain. A hole's radius is the distance from its middle to the nearest nucleus. Counts are for one boundary.", "excess_volume_A3_per_A2": 0.28, "repeat_in_coincidence_cells": 1, "repeat's_area_A2": 40.9, "the_boundary's_plane_is": "a glide plane", "disturbed_atoms_per_nm2": 44.0, "net_bonds_missing_per_nm2": 4.9, "bonds_cut_in_separation_per_nm2": 48.9, "shortest_distances_A": {"bicrystal": {"Cu–Cu": 2.36}, "bulk": {"Cu–Cu": 2.53}}, "roomiest_hole's_radius_A": {"bicrystal": 1.98, "bulk": 1.79}}, "r²SCAN_sites": {"about": "The 12 most disturbed of the boundary's unlike sites, and then the bulk's.", "columns": ["element", "height_over_the_boundary_A", "in_each_repeat", "bonds", "shortest_bond_A", "mean_bond_A", "voronoi_volume_A3", "bader_charge_e"], "rows": [["Cu", 1.25, 2, 12, 2.53, 2.61, 12.7, 0.03], ["Cu", 1.31, 2, 12, 2.48, 2.54, 11.5, -0.01], ["Cu", 1.33, 2, 12, 2.5, 2.56, 11.9, 0.0], ["Cu", 0.68, 2, 11, 2.36, 2.51, 11.6, -0.02], ["Cu", 2.5, 2, 12, 2.41, 2.54, 11.5, -0.02], ["Cu", 1.1, 2, 11, 2.36, 2.54, 12.1, 0.01], ["Cu", 4.39, 2, 11, 2.4, 2.48, 11.2, -0.03], ["Cu", 3.43, 2, 13, 2.5, 2.63, 12.3, 0.02], ["Cu", 5.51, 2, 12, 2.48, 2.57, 11.9, 0.02], ["Cu", 0.73, 2, 12, 2.49, 2.54, 11.5, 0.0], ["Cu", 3.37, 2, 12, 2.48, 2.56, 11.8, 0.0], ["Cu", 0.81, 2, 12, 2.51, 2.55, 11.7, -0.01], ["Cu", "bulk", null, 12, 2.53, 2.53, 11.4, 0.0]]}, "r²SCAN_other_forms": [{"repeat_in_coincidence_cells": 1, "boundary_energy_J_m2": 0.651, "excess_volume_A3_per_A2": 0.21}, {"repeat_in_coincidence_cells": 1, "boundary_energy_J_m2": 0.702, "excess_volume_A3_per_A2": 0.21}], "r²SCAN_structure": {"about": "The relaxed bicrystal, in Cartesian Å. One boundary lies at z = 14.24, and the other at about 0.", "cell": [[2.528, 0.0, 0.0], [0.0, 16.189, 0.0], [0.0, 0.0, 28.482]], "atoms": ["Cu 1.26 7.20 0.68", "Cu 0.00 9.40 0.73", "Cu 1.26 11.60 0.81", "Cu 0.00 13.75 1.10", "Cu 1.26 4.41 1.25", "Cu 1.26 16.05 1.31", "Cu 0.00 2.14 1.33", "Cu 0.00 6.22 2.50", "Cu 1.26 8.48 2.76", "Cu 0.00 10.70 2.86", "Cu 1.26 12.88 3.07", "Cu 0.00 15.12 3.25", "Cu 1.26 1.23 3.37", "Cu 0.00 3.49 3.43", "Cu 1.26 5.42 4.39", "Cu 0.00 7.57 4.73", "Cu 1.26 9.78 4.88", "Cu 0.00 11.97 5.05", "Cu 1.26 14.19 5.22", "Cu 0.00 0.25 5.36", "Cu 1.26 2.49 5.51", "Cu 0.00 4.52 6.22", "Cu 1.26 6.62 6.73", "Cu 0.00 8.82 6.89", "Cu 1.26 11.04 7.04", "Cu 0.00 13.25 7.20", "Cu 1.26 15.46 7.36", "Cu 0.00 1.48 7.51", "Cu 1.26 3.57 8.02", "Cu 0.00 5.60 8.73", "Cu 1.26 7.85 8.88", "Cu 0.00 10.09 9.02", "Cu 1.26 12.31 9.19", "Cu 0.00 14.51 9.36", "Cu 1.26 0.53 9.51", "Cu 0.00 2.67 9.85", "Cu 1.26 4.60 10.81", "Cu 0.00 6.86 10.87", "Cu 1.26 9.16 10.99", "Cu 0.00 11.40 11.17", "Cu 1.26 13.59 11.38", "Cu 0.00 15.80 11.48", "Cu 1.26 1.88 11.74", "Cu 1.26 5.96 12.91", "Cu 0.00 8.23 12.93", "Cu 0.00 3.68 12.99", "Cu 1.26 10.54 13.14", "Cu 0.00 12.69 13.43", "Cu 1.26 14.88 13.51", "Cu 0.00 0.89 13.56", "Cu 1.26 8.99 14.92", "Cu 0.00 6.79 14.97", "Cu 1.26 4.59 15.05", "Cu 0.00 2.44 15.34", "Cu 1.26 11.78 15.49", "Cu 1.26 0.14 15.55", "Cu 0.00 14.05 15.57", "Cu 0.00 9.97 16.74", "Cu 1.26 7.71 17.00", "Cu 0.00 5.49 17.10", "Cu 1.26 3.31 17.31", "Cu 0.00 1.07 17.49", "Cu 1.26 14.96 17.61", "Cu 0.00 12.70 17.67", "Cu 1.26 10.77 18.63", "Cu 0.00 8.62 18.97", "Cu 1.26 6.41 19.12", "Cu 0.00 4.22 19.29", "Cu 1.26 2.00 19.46", "Cu 0.00 15.94 19.60", "Cu 1.26 13.70 19.75", "Cu 0.00 11.67 20.46", "Cu 1.26 9.57 20.97", "Cu 0.00 7.36 21.13", "Cu 1.26 5.15 21.28", "Cu 0.00 2.94 21.44", "Cu 1.26 0.73 21.60", "Cu 0.00 14.71 21.76", "Cu 1.26 12.62 22.26", "Cu 0.00 10.59 22.97", "Cu 1.26 8.34 23.12", "Cu 0.00 6.10 23.26", "Cu 1.26 3.88 23.43", "Cu 0.00 1.68 23.60", "Cu 1.26 15.66 23.75", "Cu 0.00 13.52 24.09", "Cu 1.26 11.59 25.05", "Cu 0.00 9.33 25.11", "Cu 1.26 7.03 25.23", "Cu 0.00 4.79 25.41", "Cu 1.26 2.60 25.62", "Cu 0.00 0.39 25.73", "Cu 1.26 14.31 25.98", "Cu 1.26 10.23 27.15", "Cu 0.00 7.96 27.17", "Cu 0.00 12.51 27.23", "Cu 1.26 5.65 27.38", "Cu 0.00 3.50 27.67", "Cu 1.26 1.31 27.75", "Cu 0.00 15.29 27.80"]}, "notes_on_the_results": {"doubts": ["Few or none of the search's random starts led straight to this form, so a lower one may well exist.", "The grains are distorted even in their middles (an atom's neighbours lie up to 0.29 Å from their places), so the two boundaries interact. ", "Its other forms may differ from it only in their grains' thickness."]}, "run_times": ["search for the boundary's low forms, on the learned potential NEP89 (in LAMMPS) and the learned potential PET-MAD, 6 runs: 968 to 1,436 s each on 16 vCPUs (AMD EPYC).", "r²SCAN relaxation of the bulk, in our DFT code (1 atoms): 13 s on 16 vCPUs (AMD EPYC).", "r²SCAN relaxation of one form of the boundary, with single points of it and of the perfect crystal, in our DFT code, 4 runs (90 to 102 atoms): 264 to 422 s each on 16 vCPUs (AMD EPYC).", "r²SCAN single points of the bicrystal and the perfect crystal, in our DFT code, 2 runs (51 to 102 atoms): 646 to 761 s each on 32 vCPUs (AMD EPYC).", "search for the weakest cut, on the learned potential PET-MAD (100 atoms): 122 s on 16 vCPUs (AMD EPYC).", "r²SCAN relaxation and single point of the cleaved cell, in our DFT code (100 atoms): 865 s on 32 vCPUs (AMD EPYC).", "PBEsol relaxation of the bulk, in our DFT code (1 atoms): 12 s on 16 vCPUs (AMD EPYC).", "PBEsol single points of the bicrystal and the perfect crystal, in our DFT code (51 atoms): 1,174 s on 16 vCPUs (AMD EPYC).", "PBEsol single point of the cleaved cell, in our DFT code (100 atoms): 348 s on 32 vCPUs (Intel Xeon).", "RPBE relaxation of the bulk, in our DFT code (1 atoms): 13 s on 16 vCPUs (AMD EPYC).", "RPBE single points of the bicrystal and the perfect crystal, in our DFT code (51 atoms): 1,350 s on 16 vCPUs (AMD EPYC).", "RPBE single point of the cleaved cell, in our DFT code (100 atoms): 759 s on 32 vCPUs (AMD EPYC).", "r²SCAN single points of the bicrystal and the perfect crystal, in our DFT code (90 atoms): 1,368 s on 16 vCPUs (AMD EPYC)."]}